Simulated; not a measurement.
{"formula": "MgAg3Ga", "space_group": "P2_1/c", "property": "electric field gradients and quadrupole couplings", "method": {"name": "r²SCAN", "program": "dft", "known_error": "In our tests on 74 crystals, 83 quadrupole couplings of various elements lay typically 10% from the measured ones, and within 25% four times in five, though small ones can be far off."}, "notes": ["The gradients are for atoms at rest. Vzz is the tensor's principal value of largest size. A coupling is the size of eQVzz/h, for the isotope's tabulated quadrupole moment Q (Stone, IAEA, INDC(NDS)-0833, 2021). A site's number counts its element's sites in the structure's order."], "caution": "Some of these results are doubtful; see the notes after them.", "structure": {"cell": {"a": 7.559, "b": 5.094, "c": 9.787, "beta": 113.38}, "sites": [["Mg", "4e", 0.0553, 0.1598, 0.1874], ["Ag", "4e", 0.1505, 0.6641, 0.1075], ["Ag", "4e", 0.2512, 0.1791, 0.9921], ["Ag", "4e", 0.4584, 0.1779, 0.8031], ["Ga", "4e", 0.358, 0.6761, 0.9015]], "relaxed_in": "r²SCAN", "starting_structure": "a calculated one from the Alexandria database"}, "values": {"sites": {"Mg": {"Vzz_1e21_V_per_m2": 0.49, "asymmetry": 0.54, "isotope": "25Mg", "quadrupole_coupling_size_MHz": 2.38, "highest_NQR_line_MHz": 0.68}, "Ag1": {"Vzz_1e21_V_per_m2": 3.41, "asymmetry": 0.94}, "Ag2": {"Vzz_1e21_V_per_m2": -2.23, "asymmetry": 0.68}, "Ag3": {"Vzz_1e21_V_per_m2": 1.05, "asymmetry": 0.99}, "Ga": {"Vzz_1e21_V_per_m2": -1.82, "asymmetry": 0.93, "Vzz_axis": "towards a neighbouring Ag", "isotope": "69Ga", "quadrupole_coupling_size_MHz": 7.53, "highest_NQR_line_MHz": 4.27}}}, "ground_state": {"method": "r²SCAN", "program": "dft", "energy_above_hull_meV_per_atom": 26, "magnetic_order": "none"}, "notes_on_the_results": {"notes": ["At Ga, a coarser mesh of k-points changes the gradient by 9%.", "By Löwdin's projections, Ga's p orbital along the axis of Vzz holds 0.97 electrons, and the two across it 0.94 each on average. These counts move charge from anions to cations, so they compare only between sites with like neighbours, and to about 0.03 electron. In our tests an imbalance of under 0.2 electron followed the gradient poorly.", "At Mg, Ag1, Ag2 and Ag3, a coarser mesh of k-points may change the gradient by up to a quarter, or by 0.04 × 10²¹ V/m² where it is small.", "Where the asymmetry is near 1, Vzz's sign and axis say little."]}, "run_times": {"this_property": ["r²SCAN single point with electric field gradients, 2 runs (20 atoms): 27 s (270 k-points) and 47 s (560 k-points) on 16 vCPUs.", "r²SCAN single point (20 atoms, 270 k-points): 32 s on 16 vCPUs (AMD EPYC).", "Together these used 28 vCPU-minutes."]}}